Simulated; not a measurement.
{"formula": "Mg4NiAg2", "space_group": "R-3m", "property": "relaxed structure and formation energy", "method": {"name": "r²SCAN", "program": "dft", "known_error": "On alloys and other crystals with few anions or none in our tests, it missed measured formation enthalpies by 0.05 eV per atom and volumes by 1.5% on average. Its competing phases and elements may have used any of our builds. Put on one zero, their energies agreed within 0.13 meV per atom in nine of ten, but about one magnetic run in fifty ended in another state."}, "notes": ["A learned potential took the relaxation's first steps, and DFT finished it. No distortion of lower symmetry was looked for, except any that an order of spins or orbitals brings, so the crystal may be unstable against one.", "The hull is built from a list of measured and predicted phases of these elements, in the same method. Most of those were relaxed by a learned potential and then loosely by DFT, which in a few left the potential's cell as it was.", "In our tests the cohesive energies of 22 transition metals missed by 0.4 eV per atom on average, and a compound carries its elements' errors in proportion.", "The states at the Fermi level are averaged over about 0.1 eV.", "A label such as Mg1 counts that element's sites, in the structure's order.", "The formation energy is relative to hcp Mg, ferromagnetic fcc Ni and fcc Ag.", "Our list of phases has no other structure of this formula, so none was compared."], "structure": {"cell": {"a": 4.514, "c": 22.059}, "sites": [["Mg", "6c", 0, 0, 0.1253], ["Mg", "6c", 0, 0, 0.3754], ["Ni", "3a", 0, 0, 0], ["Ag", "6c", 0, 0, 0.254]], "relaxed_in": "r²SCAN", "before_relaxation": {"source": "a calculated one from the Alexandria database", "space_group": "R-3m", "cell": {"a": 4.557, "c": 22.261}, "sites": [["Mg", "6c", 0, 0, 0.1254], ["Mg", "6c", 0, 0, 0.3754], ["Ni", "3a", 0, 0, 0], ["Ag", "6c", 0, 0, 0.2533]]}}, "values": {"formation_energy_eV_per_atom": -0.091, "energy_above_hull_meV_per_atom": 83, "cohesive_energy_eV_per_atom": 2.55, "band_gap_eV": 0.0, "states_at_fermi_level_per_eV_per_atom": 0.38, "unenhanced_sommerfeld_coefficient_mJ_per_K2_per_mol_of_atoms": 0.9, "density_g_per_cm3": 4.76, "volume_Å3_per_atom": 18.53, "magnetic_order": "none", "dimensions_of_bonding": 3, "is_polar": false, "nearest_neighbours_Å": {"Mg–Ag": 2.68, "Mg–Ni": 2.76}, "neighbours": {"Mg1": "1 Ni at 2.76 Å, 4 Ag (3 at 2.80 and 1 at 2.84 Å) and 6 Mg (3 at 3.18 and 3 at 3.19 Å)", "Mg2": "4 Ag (1 at 2.68 and 3 at 2.73 Å), 3 Ni at 2.77 Å and 6 Mg (3 at 3.19 and 3 at 3.20 Å)", "Ni": "8 Mg (2 at 2.76 and 6 at 2.77 Å) and 6 Ag at 3.14 Å", "Ag": "8 Mg at 2.68 to 2.84 Å and 3 Ni at 3.14 Å"}, "lowest_mixture_of_other_formulas": [{"formula": "MgAg", "space_group": "Pm-3m", "share_of_atoms": 0.571, "formation_energy_eV_per_atom": -0.211, "structure_is_from": "the Materials Project"}, {"formula": "Mg2Ni", "space_group": "P6_222", "share_of_atoms": 0.429, "formation_energy_eV_per_atom": -0.123, "structure_is_from": "the Materials Project"}], "energy_above_that_mixture_meV_per_atom": 83}, "notes_on_the_results": {"notes": ["No lower state came from starting with parallel or opposed spins."]}, "run_times": {"relaxation_and_ground_state": ["The learned potential PET-OMat, first guess at the structure, which DFT may not use (7 atoms): 7 s on 4 vCPUs (AMD EPYC).", "r²SCAN single point, 7 runs: from 9 s (7 atoms, 256 k-points, light settings) to 45 s (14 atoms, 128 k-points, spin-polarised, light settings) on 4 vCPUs (Intel Xeon), summing to 2.6 min.", "r²SCAN single point, 2 runs (14 atoms, 128 k-points, spin-polarised, light settings): 10 to 22 s each on 16 vCPUs.", "r²SCAN relaxation (7 atoms, 256 k-points, 5 steps): 18 s on 4 vCPUs (Intel Xeon).", "r²SCAN relaxation (7 atoms, 864 k-points, 4 steps): 13 s on 16 vCPUs (Intel Xeon).", "r²SCAN single point with band energies (7 atoms, 392 k-points, bands at 180 k-points): 26 s on 4 vCPUs (Intel Xeon).", "Together these used 26 vCPU-minutes."]}}